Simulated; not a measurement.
{"formula": "Mg3Rh2IrSn3", "space_group": "P-62m", "property": "Mössbauer parameters", "of": {"nucleus": "119Sn"}, "method": {"name": "r²SCAN", "program": "dft", "known_error": "In our tests its isomer shifts missed 27 measured ones by 0.12 mm/s on average, and its splittings were typically a quarter off, and too large for tin(II)."}, "notes": ["The parameters are for atoms at rest. Velocities are for the γ ray of 23.87 keV. The splitting has the sign of eQVzz, for the excited level's tabulated quadrupole moment Q of −132 mb (Stone, IAEA, INDC(NDS)-0833, 2021).", "The isomer shift is against CaSnO₃ or SnO₂, from the density at the nucleus by a straight line that is fitted to the measured shifts of 27 sites. How well it ranks similar crystals hasn't been tested.", "Spin–orbit coupling is left out, which can move the gradients at and beside Ir and Sn. In our tests it moved some heavy elements' by next to nothing, and Bi's in Bi₂Se₃ by over half."], "values": {"sites": {"Sn": {"isomer_shift_mm_per_s": 1.69, "quadrupole_splitting_mm_per_s": -1.01, "Vzz_1e21_V_per_m2": 11.5, "asymmetry": 0.58, "Vzz_axis": "along c"}}}, "structure": {"cell": {"a": 7.509, "c": 3.241}, "sites": [["Mg", "3f", 0.2794, 0, 0], ["Rh", "2c", "1/3", "2/3", 0], ["Ir", "1b", 0, 0, 0.5], ["Sn", "3g", 0.6276, 0, 0.5]], "relaxed_in": "r²SCAN", "starting_structure": "a calculated one from the Alexandria database"}, "ground_state": {"method": "r²SCAN", "program": "dft", "energy_above_hull_meV_per_atom": 92, "magnetic_order": "none"}, "notes_on_the_results": {"notes": ["By Löwdin's projections, Sn's valence shell holds 1.51 s and 3.14 p electrons, of which the p orbital along the axis of Vzz holds 0.91 electrons, and the two across it 1.11 each on average. These counts move charge from anions to cations, so they compare only between sites with like neighbours, and to about 0.03 electron. In our tests such counts followed large changes of a gradient, but not always those of about 10%. In a few test crystals an s electron was worth about +3.6 mm/s of shift, and a p electron −0.4."]}, "run_times": {"this_property": ["r²SCAN single point with electric field gradients (9 atoms, 3,025 k-points): 21 s on 16 vCPUs (Intel Xeon).", "r²SCAN single point with electric field gradients (9 atoms, 1,620 k-points): 73 s on 4 vCPUs (Intel Xeon).", "r²SCAN single point (9 atoms, 735 k-points): 54 s on 4 vCPUs (Intel Xeon).", "Together these used 14 vCPU-minutes."]}}